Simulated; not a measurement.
{"formula": "ScMg4", "space_group": "I4/m", "property": "optical response and colour of a metal", "method": {"name": "r²SCAN", "program": "dft", "known_error": "In our tests on 21 metals, its reflectance near 633 nm missed the measured one by 4 percentage points in the median, but by 19 to 28 in copper, TiN and AuAl₂, and in an earlier test by 38 in VN."}, "notes": ["The spectrum is that of independent particles, without local fields or spin–orbit coupling. The free electrons' damping isn't calculated, but taken as 0.1 eV. The transitions between bands are smeared by 0.1 eV, and their lifetimes, which would smooth peaks and dips, are left out.", "A reflectance is a flat surface's at normal incidence, and the colour is that of its mirror reflection in daylight. They and ε are means over polarisations. The film is free-standing and has that mean ε, and the sunlight is AM1.5G. The sphere is far smaller than the wavelength, and a value for a range is a mean over photon energy. The dip is the lowest clear local minimum from 390 to 750 nm, and its place is only rough.", "These are the figures of the magnetic order that is given, and can change much with that order. The plasma energy and colour can be far off if the moments are false.", "The lowest plasmon is taken as the first energy at which ε₁ rises through zero with an ε₂ under 2, or under 5 if that zero is sharp. The strongest peak of energy loss can lie far higher. Over 8 eV ε₁ often grazes zero, so the plasmon can be many eV wide, and another zero could have counted. Its energy hasn't been tested against measurement."], "caution": "The crystal's structure or ground state is in some doubt; see the notes after the results.", "structure": {"cell": {"a": 6.951, "c": 4.761}, "sites": [["Sc", "2a", 0, 0, 0], ["Mg", "8h", 0.2011, 0.4125, 0]], "relaxed_in": "r²SCAN", "starting_structure": "a calculated one from the Alexandria database"}, "values": {"unscreened_plasma_energy_of_free_electrons_eV": 4.63, "polarisation_of_plasmon_and_onset": "none, as they are those of the mean ε", "lowest_plasmon_eV": 11.18, "interband_onset_eV": null, "reflectance_percent": {"450 nm": 69, "550 nm": 61, "633 nm": 61, "650 nm": 61}, "permittivity_at_633_nm": {"ε1": -7.0, "ε2": 19}, "dip_in_reflectance": {"wavelength_nm": 520, "reflectance_percent": 60}, "interband_ε2": {"0.5 eV": 128, "0.75 eV": 69, "1 eV": 38, "1.25 eV": 21, "1.5 eV": 16, "2 eV": 19, "3 eV": 11, "5 eV": 2.0}, "plasmonic_quality_−ε1/ε2_at_633_nm": 0.38, "colour_CIELAB": {"L*": 83, "a*": 3, "b*": -6, "C*": 6}, "sunlight_absorbed_by_an_opaque_piece_percent": 30, "daylight_through_a_10_nm_film_percent": 23, "width_of_hyperbolic_range_eV": 0.0, "absorption_of_a_small_sphere_in_water_um2_per_um3": {"400 to 700 nm": 14, "700 to 1350 nm": 5.0}, "mean_interband_ε2_from_800_to_2500_nm": 48}, "ground_state": {"method": "r²SCAN", "program": "dft", "energy_above_hull_meV_per_atom": 58, "magnetic_order": "ferromagnetic", "kind_of_order_is_decided_in_this_method": false}, "notes_on_the_results": {"notes": ["With the transitions between bands, the lowest plasmon lies at 11.18 eV, where the mean ε₁ rises through zero and ε₂, with the free electrons' part, is 0.11.", "The mean ε₂ of the transitions between bands is already over 1 at 0.3 eV, the lowest energy that is looked at, so no onset is given. A clear window, in which it stays under 1 just above the plasmon, is looked for only where the plasmon lies under 5 eV.", "At 633 nm, depending on the polarisation, it reflects 63% across c and 56% along c, a contrast of 7 points.", "The absorption of a small sphere of it in water has no strong, clear peak between 0.5 and 5 eV, but rises to 190 μm² per μm³ by 5 eV. The sphere's plasmon needs ε₁ near −3.5 and a small ε₂.", "From 2.40 eV to 2.49 eV, ε₁ is negative for one polarisation and positive for another. But to count as hyperbolic it has to be larger in size than ε₂ in both, and no such range is 0.05 eV wide. Within that stretch it comes nearest at 2.44 eV, where ε is −10 + 17i across c and 0.28 + 18i along c.", "The remaining notes are on the crystal's structure and ground state.", "Another structure of this formula, one from Alexandria in space group I4/mmm, lies 52 meV per atom below the crystal.", "The magnetic order is undecided, since the lowest states are too close to rank with confidence. DFT often gives a metal weak moments that the real one lacks, so this one's may not be real."]}, "run_times": {"this_property": ["r²SCAN single point with independent-particle optics (5 atoms, 768 k-points, 384-point k-mesh for the optics, 66 bands, k·p interpolation between the k-points, spin-polarised): 2.4 min on 4 vCPUs (Intel Xeon)."]}}